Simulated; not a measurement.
{"material": "amorphous SiO₂/largely crystalline HfO₂ with an oxide layer of 50% Li and 50% Lu", "family": "dipole layers between amorphous silica and largely crystalline hafnia", "design": {"dopant": "Li", "codopant": "Lu", "share": 50}, "added_cations_1e14_per_cm2": {"Li": 3.63, "Lu": 3.63}, "method": "Learned potentials made this structure. NEP89 quenched the two films, and PET-MAD relaxed them, and then, with every mass set to 25 u, melted the middle of the stack at 5000 K, held it at 3200 K for 4.5 ps, cooled it to 1400 K in 9 ps and then to 100 K, and relaxed it. r²SCAN at 500 eV (PAW, Γ point, dipole correction) then relaxed it for up to 12 steps, towards 0.12 eV/Å. Atoms tagged 0 stayed where the potentials put them, and those tagged 2 moved as one body. The undoped stacks' and crystalline oxides' values were calculated beforehand in the DFT code, with the same PAW files. A threshold shift is the vacuum step of a blank, which is the same stack with a layer of HfO₂, less this stack's.", "check_against_measurements": "This method missed its check: for six elements, differences between mean shifts were 0.32 V off, where 0.25 was allowed and predicting no change gives 0.44. That supports a large change's direction, and not its size. The other quantities are unchecked. No measured shift was compared for Li. No measured shift was compared for Lu.", "limits": "There is no silicon channel, gate metal or fixed charge, and the layer was put at the interface by hand. The potentials have no explicit long-range electrostatics. PET-MAD's energies favour large dipoles more than r²SCAN's do, so it probably exaggerates differences between layers. The slab's free faces can set its gap. The melt's height is fixed by an assumed volume for each oxide, which the added thickness mostly repeats.", "note": "This is one small glass. Its step scatters from glass to glass by 0.6 to 1.2 V, depending on the layer, so only the mean of many is a prediction. A state's shares are as the DFT code divides it among the atoms, and another division would give other shares.", "zero_of_the_shifts": "The blank only adds HfO₂ to HfO₂, which should shift nothing, yet its vacuum step lies 0.26 ± 0.05 V from that of the stack with no layer, for an unknown cause. So the zero of these shifts is unsure by about that much, and those from the blank were mostly more negative than the measured ones.", "threshold_shift_of_all_cells_V": {"mean": -0.632, "standard_error": 0.084, "cells": 128, "mean_from_the_stack_with_no_layer": -0.367}, "r2SCAN": {"vacuum_step_hafnia_less_silica_eV": 0.458, "slab_gap_eV": 3.563, "highest_filled_state_shares": {"O": 0.94, "Si": 0.0, "Hf": 0.05, "Li": 0.01, "Lu": 0.01}, "lowest_empty_state_shares": {"O": 0.7, "Si": 0.22, "Hf": 0.01, "Li": 0.02, "Lu": 0.05}, "threshold_shift_V": -2.028, "largest_force_left_eV_per_angstrom": 0.074, "dopants": {"Li": {"effective_coordination_number": 3.55, "oxygen_bond_angstrom": 2.008, "share_of_its_oxygens_on_Si": 0.46, "share_of_its_oxygens_on_Hf": 0.54}, "Lu": {"effective_coordination_number": 4.5, "oxygen_bond_angstrom": 2.167, "share_of_its_oxygens_on_Si": 0.56, "share_of_its_oxygens_on_Hf": 0.56}}, "Si_O_Si_bridges": 43, "oxygens_on_one_Si": 10, "O_O_bonds": 0}, "structure_from_the_learned_potentials": {"cell_angstrom": [10.5, 10.5, 28.0], "elements": "O Si Si O O Si Si O O Si O O O O O O Si Si O O O O O Si O O O O O Si O O Si Si Si O O O O O Si O Si O O Si O Si O O O O O O Si Si Si O Si O Si O O O O O Si Si Si O O O O O O O Hf O O Hf Hf O Hf O Hf O O Hf O O O Hf O O Hf O Hf O O Hf O O O O Hf O O O Hf Hf O O O Hf O Hf O Hf O O O Hf O Hf O Hf O O O Hf O O Hf O O Hf O Hf O O O Hf O O O Li Lu Lu O Lu O Li Li O O O Lu O O Li", "tags": "0111011010010010000011001111000001011000110100110100011000110100110110001221211212112121121222211112112222122112222121112112211212111221221121221111111111111111", "positions_angstrom": [[3.617, 1.126, 7.323], [9.133, 0.943, 11.946], [6.627, 0.354, 10.924], [7.235, 0.67, 9.451], [2.63, 7.328, 5.496], [6.789, 4.717, 10.933], [3.51, 1.124, 11.156], [6.095, 4.151, 5.733], [9.68, 9.479, 18.09], [1.507, 3.139, 6.119], [9.418, 0.23, 5.95], [2.064, 8.251, 10.003], [2.141, 4.634, 5.88], [0.182, 6.115, 5.942], [6.147, 3.388, 10.201], [10.441, 2.784, 5.786], [6.279, 2.517, 5.923], [1.749, 6.162, 6.272], [7.219, 9.412, 6.801], [8.988, 1.961, 7.873], [2.821, 10.237, 11.64], [3.626, 5.0, 12.395], [2.459, 2.173, 5.222], [8.832, 9.543, 6.902], [6.661, 4.692, 12.526], [4.408, 8.048, 11.176], [8.906, 7.604, 10.794], [2.157, 7.893, 12.575], [9.32, 8.074, 6.506], [2.61, 7.685, 8.592], [4.846, 8.746, 6.263], [6.202, 2.205, 7.522], [6.778, 5.261, 6.723], [8.259, 8.573, 11.963], [9.443, 6.507, 6.878], [9.627, 1.155, 10.38], [1.479, 4.017, 13.386], [1.699, 2.822, 7.714], [9.465, 6.393, 8.509], [7.808, 2.2, 5.471], [2.166, 7.787, 14.26], [5.98, 6.175, 10.579], [3.26, 8.761, 6.039], [0.194, 5.615, 11.001], [5.09, 1.649, 5.206], [9.194, 1.832, 6.248], [2.846, 1.533, 9.749], [2.852, 8.671, 11.358], [9.324, 9.931, 8.401], [8.367, 4.947, 10.56], [3.969, 6.852, 8.905], [2.619, 8.9, 7.517], [6.53, 4.688, 8.223], [9.296, 9.838, 12.315], [3.094, 3.633, 13.106], [3.077, 2.262, 8.35], [6.088, 8.315, 7.169], [6.265, 6.781, 6.679], [9.439, 6.202, 10.154], [9.852, 2.075, 12.778], [3.602, 1.123, 5.692], [3.179, 2.324, 12.14], [8.343, 5.433, 6.379], [1.749, 6.509, 7.88], [5.074, 0.75, 10.978], [7.833, 7.741, 13.247], [5.746, 3.326, 8.6], [8.805, 0.838, 9.034], [5.178, 7.384, 9.836], [5.972, 8.356, 8.802], [3.092, 10.142, 5.189], [4.138, 3.494, 8.45], [3.696, 8.098, 17.035], [0.31, 7.919, 20.787], [0.359, 9.67, 22.742], [1.582, 9.81, 19.243], [1.725, 9.669, 21.267], [6.1, 6.168, 14.791], [6.889, 9.235, 19.071], [6.974, 2.662, 21.286], [3.178, 10.062, 16.612], [5.562, 0.917, 20.797], [8.065, 2.172, 17.243], [3.921, 3.207, 14.42], [9.565, 4.413, 22.378], [3.662, 7.118, 14.451], [8.418, 9.666, 22.808], [7.369, 4.608, 15.321], [6.756, 2.708, 19.117], [8.085, 4.412, 20.999], [4.414, 0.094, 15.087], [6.974, 6.163, 21.285], [3.16, 9.667, 22.802], [8.419, 6.166, 22.807], [1.724, 2.668, 21.265], [5.683, 4.582, 16.66], [5.159, 8.156, 18.688], [4.318, 5.981, 18.438], [0.692, 4.162, 17.239], [6.977, 9.664, 21.281], [4.317, 10.016, 18.491], [1.482, 5.765, 19.143], [5.604, 2.662, 22.758], [5.558, 4.412, 20.799], [1.724, 6.169, 21.267], [2.84, 7.919, 20.983], [9.452, 6.465, 18.46], [8.088, 7.914, 20.994], [9.564, 7.915, 22.377], [5.914, 4.61, 18.662], [2.882, 5.146, 16.337], [5.559, 7.908, 20.799], [8.418, 2.662, 22.811], [9.566, 0.916, 22.376], [5.604, 6.16, 22.758], [5.008, 1.888, 15.528], [0.308, 4.417, 20.786], [5.018, 1.423, 18.718], [9.483, 2.428, 18.675], [6.878, 6.282, 19.204], [0.361, 2.668, 22.743], [10.042, 4.603, 18.752], [3.736, 1.612, 17.043], [4.307, 4.416, 22.38], [5.603, 9.664, 22.748], [4.538, 6.378, 16.271], [6.25, 7.612, 17.056], [2.842, 0.916, 20.981], [1.653, 2.634, 19.129], [4.307, 7.915, 22.38], [8.767, 8.085, 16.016], [9.181, 1.045, 16.17], [0.521, 0.901, 18.657], [2.838, 4.421, 20.984], [0.36, 6.166, 22.744], [8.232, 7.979, 17.991], [0.313, 0.922, 20.786], [4.308, 0.915, 22.378], [9.264, 4.913, 14.392], [4.264, 3.321, 18.818], [8.091, 0.915, 20.991], [2.614, 4.413, 18.254], [3.161, 2.667, 22.794], [3.161, 6.169, 22.799], [0.893, 6.82, 14.53], [9.339, 7.037, 14.419], [10.176, 9.762, 16.013], [5.218, 6.315, 12.902], [8.269, 4.247, 17.124], [0.972, 4.893, 15.32], [6.253, 1.212, 17.147], [7.101, 7.931, 15.134], [1.86, 5.893, 11.91], [7.504, 1.214, 11.982], [6.959, 2.73, 15.18], [1.863, 9.133, 15.09], [9.895, 4.121, 12.52], [6.915, 9.284, 11.287], [1.339, 0.402, 16.875], [0.539, 8.152, 18.96]]}, "structure_after_r2SCAN": {"cell_angstrom": [10.5, 10.5, 28.0], "elements": "O Si Si O O Si Si O O Si O O O O O O Si Si O O O O O Si O O O O O Si O O Si Si Si O O O O O Si O Si O O Si O Si O O O O O O Si Si Si O Si O Si O O O O O Si Si Si O O O O O O O Hf O O Hf Hf O Hf O Hf O O Hf O O O Hf O O Hf O Hf O O Hf O O O O Hf O O O Hf Hf O O O Hf O Hf O Hf O O O Hf O Hf O Hf O O O Hf O O Hf O O Hf O Hf O O O Hf O O O Li Lu Lu O Lu O Li Li O O O Lu O O Li", "tags": "0111011010010010000011001111000001011000110100110100011000110100110110001221211212112121121222211112112222122112222121112112211212111221221121221111111111111111", "positions_angstrom": [[3.617, 1.126, 7.323], [9.15, 0.936, 11.943], [6.64, 0.357, 10.91], [7.246, 0.681, 9.437], [2.63, 7.328, 5.496], [6.796, 4.724, 10.93], [3.532, 1.132, 11.129], [6.095, 4.151, 5.733], [9.769, 9.525, 17.978], [1.507, 3.139, 6.119], [9.418, 0.23, 5.95], [2.069, 8.286, 9.981], [2.141, 4.634, 5.88], [0.182, 6.115, 5.942], [6.16, 3.392, 10.191], [10.441, 2.784, 5.786], [6.279, 2.517, 5.923], [1.749, 6.162, 6.272], [7.219, 9.412, 6.801], [8.988, 1.961, 7.873], [2.842, 10.26, 11.641], [3.689, 5.063, 12.298], [2.459, 2.173, 5.222], [8.832, 9.543, 6.902], [6.661, 4.709, 12.512], [4.411, 8.08, 11.149], [8.912, 7.612, 10.751], [2.135, 7.913, 12.53], [9.32, 8.074, 6.506], [2.61, 7.685, 8.592], [4.846, 8.746, 6.263], [6.202, 2.205, 7.522], [6.778, 5.261, 6.723], [8.263, 8.571, 11.92], [9.443, 6.507, 6.878], [9.636, 1.174, 10.374], [1.551, 4.051, 13.261], [1.699, 2.822, 7.714], [9.465, 6.393, 8.509], [7.808, 2.2, 5.471], [2.206, 7.831, 14.214], [6.004, 6.188, 10.546], [3.26, 8.761, 6.039], [0.218, 5.624, 10.958], [5.09, 1.649, 5.206], [9.194, 1.832, 6.248], [2.838, 1.501, 9.721], [2.853, 8.697, 11.342], [9.324, 9.931, 8.401], [8.372, 4.948, 10.533], [3.969, 6.852, 8.905], [2.619, 8.9, 7.517], [6.53, 4.688, 8.223], [9.304, 9.825, 12.274], [3.173, 3.695, 13.009], [3.077, 2.262, 8.35], [6.088, 8.315, 7.169], [6.265, 6.781, 6.679], [9.445, 6.2, 10.148], [9.895, 2.038, 12.785], [3.602, 1.123, 5.692], [3.248, 2.382, 12.049], [8.343, 5.433, 6.379], [1.749, 6.509, 7.88], [5.089, 0.752, 10.921], [7.823, 7.721, 13.18], [5.746, 3.326, 8.6], [8.814, 0.839, 9.038], [5.178, 7.389, 9.834], [5.972, 8.356, 8.802], [3.092, 10.142, 5.189], [4.138, 3.494, 8.45], [3.764, 8.175, 16.938], [0.428, 8.016, 20.652], [0.476, 9.767, 22.607], [1.71, 9.911, 19.076], [1.842, 9.766, 21.132], [6.154, 6.244, 14.719], [6.989, 9.318, 18.942], [7.091, 2.759, 21.15], [3.224, 10.148, 16.558], [5.68, 1.014, 20.662], [8.137, 2.253, 17.128], [3.98, 3.271, 14.324], [9.683, 4.51, 22.242], [3.712, 7.188, 14.356], [8.535, 9.763, 22.672], [7.417, 4.656, 15.2], [6.865, 2.79, 18.981], [8.202, 4.509, 20.864], [4.467, 0.145, 15.005], [7.091, 6.26, 21.15], [3.278, 9.764, 22.666], [8.537, 6.263, 22.672], [1.842, 2.765, 21.129], [5.761, 4.643, 16.548], [5.249, 8.251, 18.573], [4.425, 6.057, 18.324], [0.789, 4.204, 17.142], [7.094, 9.761, 21.146], [4.421, 10.106, 18.369], [1.589, 5.852, 19.008], [5.721, 2.759, 22.622], [5.675, 4.508, 20.664], [1.841, 6.266, 21.132], [2.957, 8.016, 20.848], [9.557, 6.523, 18.335], [8.205, 8.011, 20.858], [9.681, 8.012, 22.242], [6.021, 4.693, 18.543], [2.972, 5.21, 16.227], [5.677, 8.005, 20.663], [8.536, 2.759, 22.675], [9.683, 1.012, 22.241], [5.722, 6.257, 22.623], [5.072, 1.931, 15.436], [0.425, 4.514, 20.65], [5.112, 1.509, 18.613], [9.572, 2.501, 18.541], [6.994, 6.376, 19.063], [0.478, 2.765, 22.608], [10.14, 4.675, 18.646], [3.802, 1.691, 16.945], [4.424, 4.513, 22.244], [5.72, 9.761, 22.613], [4.608, 6.459, 16.189], [6.325, 7.7, 16.941], [2.959, 1.013, 20.846], [1.76, 2.72, 19.006], [4.424, 8.012, 22.244], [8.844, 8.122, 15.904], [9.195, 1.085, 16.042], [0.622, 1.009, 18.535], [2.955, 4.518, 20.848], [0.477, 6.263, 22.608], [8.318, 8.028, 17.885], [0.43, 1.019, 20.65], [4.425, 1.012, 22.242], [9.339, 4.932, 14.278], [4.377, 3.404, 18.706], [8.208, 1.012, 20.855], [2.718, 4.489, 18.154], [3.278, 2.764, 22.659], [3.278, 6.266, 22.663], [0.959, 6.846, 14.502], [9.407, 7.042, 14.372], [10.24, 9.824, 15.915], [5.27, 6.407, 12.863], [8.354, 4.316, 16.981], [1.074, 4.901, 15.242], [6.322, 1.293, 17.027], [7.158, 7.986, 15.081], [1.881, 5.912, 11.899], [7.522, 1.21, 11.969], [7.008, 2.79, 15.041], [1.918, 9.189, 15.017], [9.978, 4.089, 12.464], [6.921, 9.286, 11.25], [1.388, 0.529, 16.728], [0.641, 8.259, 18.824]]}, "run_times": ["melt and quench of 2 cells with the learned potential PET-MAD, 64 runs (160 atoms): 1,886 to 5,383 s each on 4 vCPUs (AMD EPYC, Intel Xeon).", "r²SCAN relaxation, 128 runs (160 atoms): 102 to 1,441 s each on 16 vCPUs (AMD EPYC, Intel Xeon).", "HSE06 single point, 4 runs (160 atoms): 375 to 519 s each on 16 vCPUs (AMD EPYC)."]}